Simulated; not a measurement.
{"formula": "KCuF3", "space_group": "I4/mcm", "property": "the optical frequencies, with the atoms that move in each", "method": {"name": "lattice dynamics at Γ, starting from the crystal as relaxed in optB88-vdW", "program": "VASP 6.6.1", "run_in": "optB88-vdW", "as_run": ["VASP calculated the vibrations at Γ from displacements in optB88-vdW, for the relaxed crystal, in its magnetic order."], "in_general": "The harmonic frequencies at the zone centre of the primitive cell are calculated in the ground state's own method and magnetic order, for a metal or an insulator. They leave out the longitudinal shift, anharmonicity and the rest of the zone, so they can't show that a crystal is stable. Against 15 or more crystals' measurements, r²SCAN's and HSE06's highest frequency was typically 2 or 3% off, more if soft. Our DFT code gives the force constants, or VASP the forces on displaced atoms, from which our own scripts take them. The scripts impose the crystal's symmetry and the acoustic sum rule, and find the modes."}, "notes": ["VASP calculated the vibrations at Γ from displacements in optB88-vdW, for the relaxed crystal, in its magnetic order."], "values": {"lowest_optical_vibration_at_Γ_in_cm⁻¹": 54, "highest_vibration_at_Γ_without_the_longitudinal_shift_in_cm⁻¹": 465}, "structure": {"cell": {"a": 5.831, "c": 7.907}, "sites": [["K", "4a", 0, 0, 0.25], ["Cu", "4d", 0, 0.5, 0], ["F", "4b", 0, 0.5, 0.25], ["F", "8h", 0.2335, 0.7335, 0]], "relaxed_in": "optB88-vdW", "starting_structure": "a measured one from the Crystallography Open Database"}, "notes_on_the_results": {"notes": ["Optical vibrations at Γ in cm⁻¹, each with the element that has the largest share of its kinetic energy: 54 (×2, 99% F), 71 (100% F), 128 (×2, 74% K), 128 (×2, 99% K), 129 (75% K), 136 (100% K), 168 (×2, 84% F), 176 (94% F), 197 (×2, 67% Cu), 218 (100% F), 229 (71% F), 231 (×2, 60% F), 238 (×2, 100% F), 264 (100% F), 268 (100% F), 273 (94% Cu), 444 (100% F), 457 (×2, 73% F), 465 (84% F). In a polar crystal these are the transverse frequencies.", "Each element's frequency in cm⁻¹, if one of its atoms moved in every primitive cell, all in step, with the other atoms held, as a root mean square over sites and directions: K 122, Cu 239 and F 260. The root mean square of all the frequencies at Γ, with the three acoustic ones as zero, is 234 cm⁻¹."]}, "run_times": {"this_calculation": ["VASP, optB88-vdW forces in one displaced cell for Γ phonons, 32 runs (20 atoms, spin-polarised): from 6.5 min (150 k-points) to 63 min (588 k-points) on 16 vCPUs, summing to 12 h."]}}